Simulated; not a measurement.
{"formula": "GdCo3B2", "space_group": "P6/mmm", "property": "altermagnetism and spin splitting", "method": {"name": "r²SCAN", "program": "dft", "known_error": "Its classing of a given order agreed with a second analysis for all 137 antiferromagnets in our tests, so it is as sure as the calculated order and structure."}, "notes": ["The remaining notes are on the crystal's structure and ground state.", "r²SCAN puts the magnetic metals Cr, Fe and Co too low in energy beside many of their compounds, so one that has been made can seem unstable, most of all where that element is among its competing phases.", "A non-collinear magnetic order, of which none was calculated, may be lower.", "r²SCAN can give a metal moments that are too large, or that the real one lacks, and can choose the wrong order."], "caution": "The crystal's structure or ground state is in some doubt; see the notes after the results.", "values": {"is_altermagnet": false, "largest_spin_moment_within_a_sphere_μB": 7.05}, "structure": {"cell": {"a": 5.062, "c": 2.936}, "sites": [["Gd", "1a", 0, 0, 0], ["Co", "3g", 0.5, 0, 0.5], ["B", "2c", "1/3", "2/3", 0]], "relaxed_in": "r²SCAN", "starting_structure": "a measured one from the Crystallography Open Database"}, "ground_state": {"method": "r²SCAN", "program": "dft", "energy_above_hull_meV_per_atom": 36, "magnetic_order": "antiferromagnetic", "kind_of_order_is_decided_in_this_method": false}, "notes_on_the_results": {"notes": ["In the calculated order, Co spins are opposed in 2/3 of the Co–Co pairs at 2.53 Å and in none at 2.94 Å. In the calculated order, Gd spins are parallel out to 2.94 Å, and opposed in 2/3 of the Gd–Gd pairs at 5.06 Å and in 2/3 at 5.85 Å. The real crystal's pattern can be another.", "It isn't an altermagnet, since a translation takes one spin's atoms to the other's, which makes the two spins' bands the same at every k-point. None of the orders that were searched is one.", "The remaining notes are on the crystal's structure and ground state.", "The magnetic order is undecided, since the lowest states are too close to rank with confidence."]}}